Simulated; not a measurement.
{"formula": "BaCu4Se4", "space_group": "I4/m", "property": "plasma frequency and Fermi velocity", "method": {"name": "r²SCAN", "program": "The DFT code and BoltzTraP2 26.3.1", "known_error": "In our tests on 28 metals, its plasma frequencies missed the measured ones by 13% in the median and were mostly too high, most of all in the magnets Fe and FeSn, at 1.7 and 2.6 times the measured."}, "notes": ["BoltzTraP2 interpolated the bands from 143 irreducible k-points. The sums over the Fermi surface are at 300 K, without spin–orbit coupling. The plasma frequency is Drude's, unscreened. All electrons are taken to have one mean free path λ, which isn't calculated. Correlations that make electrons heavier are left out."], "values": {"plasma_frequency_eV": 2.44, "rms_fermi_velocity_1e5_m_per_s": 2.48, "resistivity_times_mean_free_path_1e-16_ohm_m2": 21.7, "lowest_plasma_frequency_eV": 2.03, "highest_plasma_frequency_eV": 3.1, "resistivity_times_mean_free_path_along_best_axis_1e-16_ohm_m2": 13.7, "resistivity_times_mean_free_path_along_worst_axis_1e-16_ohm_m2": 30.6}, "structure": {"cell": {"a": 9.787, "c": 4.074}, "sites": [["Ba", "2a", 0, 0, 0], ["Cu", "8h", 0.0796, 0.3884, 0], ["Se", "8h", 0.2372, 0.5762, 0]], "relaxed_in": "r²SCAN", "starting_structure": "a calculated one from the Alexandria database"}, "ground_state": {"method": "r²SCAN", "program": "dft", "energy_above_hull_meV_per_atom": 99, "magnetic_order": "none"}, "notes_on_the_results": {"notes": ["The plasma frequency is 2.03 eV in the ab plane and 3.10 along c, with a root mean square of 2.44. On their own k-mesh, these sums have 0.80 states per eV and atom at the Fermi level.", "The resistivity times λ is 30.6 × 10⁻¹⁶ Ω m² in the ab plane and 13.7 along c, with a harmonic mean of 21.7."]}, "run_times": {"this_property": ["r²SCAN single point with band energies (9 atoms, 320 k-points, bands at 56 k-points): 34 s on 4 vCPUs (Intel Xeon).", "r²SCAN single point with band energies, 2 runs (9 atoms, 320 k-points): 20 s (bands at 143 k-points) and 22 s (bands at 320 k-points) on 16 vCPUs (Intel Xeon).", "BoltzTraP2, band interpolation and Boltzmann transport, 2 runs (9 atoms, 6 bands): 3 s (56 irreducible k-points) and 4 s (143 irreducible k-points) on 4 vCPUs (AMD EPYC).", "Together these used 14 vCPU-minutes."]}}